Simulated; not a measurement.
{"formula": "CoGaAlO4", "space_group": "P4_1", "property": "lattice thermal conductivity", "of": {"temperature_K": 300}, "method": {"name": "the phonons' Boltzmann equation with three-phonon, four-phonon and isotope scattering but none by spins, and wave-like tunnelling between branches, on forces from r²SCAN+U", "program": "The DFT code, phono3py 4.13 and FourPhonon 1.3, with our own scripts for the force constants", "known_error": "In our test of r²SCAN near 300 K on 44 crystals that are bonded in three dimensions, it lay typically 13% above single crystals' measured values and 50% above polycrystals', and one in ten was off by a factor of 2. None of those was a metal or a magnet, or held hydrogen."}, "notes": ["The conductivity is a mean over directions, for the perfect lattice as it is at 0 K, whether or not that survives to this temperature.", "The force constants were fitted to the forces in 34 randomly displaced supercells, with Born charges found by perturbation theory with PBEsol+U, on the crystal as relaxed in that, with a U of 3.32 eV on Co.", "The forces are those of the antiferromagnetic state that was calculated, at 0 K. Heat that the spins carry is left out, and so is their scattering of phonons. That scattering would lower the lattice's part, above all where the spins are disordered. In our test at 300 K, MnF₂, MnO and MnTe, and NiO and Fe₂O₃ with a U, came out at 0.7 to 1.4 times their measured conductivities, but Cr₂O₃ at 3.4 times.", "The strongest bonds set the cubic forces' share, which says little of a loosely held atom.", "The carriers' medians are weighted by the heat that each mode carries, and that of the free path needn't be the product of the other two. These medians follow whichever modes still carry the heat, so more scattering can raise them.", "Branches are counted from the lowest at each wavevector.", "The phonons' mesh has 245 wavevectors, and a listed mode's share of the heat is that of all its equivalent wavevectors together. The modes nearest Γ also stand for the longer waves that the mesh misses, so their shares, and those of the lowest frequencies, depend on the mesh.", "Tunnelling between branches is in the conductivity, and is left out of the shares of the heat and of the medians.", "The crystal is taken as perfectly ordered, and any mixing of its elements on one kind of site, as in a solid solution, would usually lower the conductivity, and greatly if their masses differ widely.", "The heat capacity and the diffusivity too are the vibrations' alone.", "Wavevectors q are in the reciprocal axes of the conventional cell.", "The remaining notes are on the crystal's structure and ground state.", "In our tests on oxides, the gap in r²SCAN with a U missed measured ones by 0.5 eV on average, and was about as often too wide as too narrow.", "r²SCAN+U can choose the wrong magnetic order, or give one to a crystal that really has none.", "With a U, an order of the d orbitals can distort a crystal far more than it really does."], "caution": "Some of these results are doubtful; see the notes after them.", "values": {"conductivity_W_per_m_K": 27, "conductivity_by_axis_W_per_m_K": {"a": 27, "b": 27, "c": 29}, "isotopically_pure_conductivity_W_per_m_K": 28, "conductivity_in_100_nm_grains_W_per_m_K": 9.6, "conductivity_by_axis_within_one_100_nm_grain_W_per_m_K": {"a": 9.4, "b": 9.4, "c": 9.9}, "frequency_below_which_heat_is_carried_in_100_nm_grains_cm-1": {"50%": 107, "90%": 209}, "percent_of_heat_by_the_lowest_three_branches_in_100_nm_grains": 72, "lattice_thermal_diffusivity_mm2_per_s": 9.1, "isochoric_heat_capacity_MJ_per_m3_K": 3.03, "heat_carriers": {"median_free_path_nm": 290, "median_speed_km_per_s": 4.5, "median_lifetime_ps": 48, "percent_of_heat_capacity_that_carries_half_the_heat": 0.34}, "frequency_below_which_heat_is_carried_cm-1": {"50%": 76, "90%": 135}, "percent_of_heat_by_frequency_cm-1": {"0 to 40": 21, "40 to 60": 14, "60 to 80": 20, "80 to 100": 18, "100 to 120": 12, "120 to 140": 7, "140 to 160": 3, "over 160": 5}, "percent_of_heat_by_branch": {"1": 25, "2": 40, "3": 24, "4": 3, "5": 3, "6": 1, "7 to 84": 5}, "modes_that_carry_the_most_heat": [{"branch": 2, "at": "q = (1/7, 0, 0)", "equivalent_wavevectors": 4, "frequency_cm-1": 40, "speed_km_per_s": 4.8, "lifetime_ps": 240, "percent_of_heat": 9.1}, {"branch": 3, "at": "q = (1/7, 0, 1/5)", "equivalent_wavevectors": 8, "frequency_cm-1": 96, "speed_km_per_s": 7.9, "lifetime_ps": 37, "percent_of_heat": 6.6}, {"branch": 3, "at": "q = (1/7, 0, 0)", "equivalent_wavevectors": 4, "frequency_cm-1": 68, "speed_km_per_s": 8.1, "lifetime_ps": 60, "percent_of_heat": 6.5}, {"branch": 2, "at": "q = (0, 0, 1/5)", "equivalent_wavevectors": 2, "frequency_cm-1": 40, "speed_km_per_s": 4.7, "lifetime_ps": 260, "percent_of_heat": 4.8}, {"branch": 1, "at": "q = (0, 0, 1/5)", "equivalent_wavevectors": 2, "frequency_cm-1": 39, "speed_km_per_s": 4.7, "lifetime_ps": 250, "percent_of_heat": 4.7}, {"branch": 2, "at": "q = (1/7, 0, 1/5)", "equivalent_wavevectors": 8, "frequency_cm-1": 49, "speed_km_per_s": 4.2, "lifetime_ps": 74, "percent_of_heat": 3.8}, {"branch": 1, "at": "q = (1/7, 1/7, 0)", "equivalent_wavevectors": 4, "frequency_cm-1": 56, "speed_km_per_s": 4.7, "lifetime_ps": 120, "percent_of_heat": 3.8}, {"branch": 2, "at": "q = (1/7, 1/7, 1/5)", "equivalent_wavevectors": 8, "frequency_cm-1": 68, "speed_km_per_s": 4.5, "lifetime_ps": 68, "percent_of_heat": 3.6}], "heat_capacity_weighted_anharmonic_linewidth_percent_of_frequency": 0.9, "cubic_forces_at_classical_thermal_displacements_percent_of_harmonic": 14, "four_phonon_percent_of_heat_carrying_phonons_scattering": 2, "tunnelling_percent_of_conductivity": 2}, "structure": {"cell": {"a": 5.818, "c": 8.104}, "sites": [["Co", "4a", 0.0002, 0.245, 0], ["Ga", "4a", 0.2566, 0.7427, 0.1243], ["Al", "4a", 0.2481, 0.4994, 0.7489], ["O", "4a", 0.0152, 0.7271, 0.7549], ["O", "4a", 0.0178, 0.268, 0.7424], ["O", "4a", 0.2674, 0.4845, 0.9842], ["O", "4a", 0.2697, 0.5138, 0.5149]], "relaxed_in": "r²SCAN+U (U = 2.3 eV on Co)", "starting_structure": "a calculated one from the Open Quantum Materials Database"}, "ground_state": {"method": "r²SCAN+U", "program": "dft", "energy_above_hull_meV_per_atom": 6, "magnetic_order": "antiferromagnetic"}, "notes_on_the_results": {"notes": ["Those differ slightly, which adds to the error of any difference between the runs, and can by itself fail a check.", "The conductivity would be 2% higher without four-phonon scattering, and unchanged in the relaxation-time approximation.", "Our own correction for the longest sound waves, which phono3py's mesh samples poorly, gives 21% of the conductivity.", "The grains' walls are taken to scatter every phonon. The conductivity in grains includes 0.47 W/(m K) of tunnelling, which was calculated again with the walls' scattering added to the modes' widths. The values by axis within one grain include tunnelling.", "By the fitted force constants, the lowest optical mode at Γ is 141 cm⁻¹, moving the atoms mostly perpendicular to c, with 53% of its kinetic energy on Co, 34% on Ga and 12% on O; and the lowest mode of the waves that double the cell, at Z, is 94 cm⁻¹, moving the atoms mostly perpendicular to c, with 33% of its kinetic energy on Ga, 32% on Co, 24% on O and 11% on Al. A mode can be low because its atoms are heavy, so these shares needn't show which atom is held most loosely.", "A separate calculation of its harmonic spectrum, by frozen waves, found no imaginary mode at its own wavevectors.", "The remaining notes are on the crystal's structure and ground state.", "The crystal's structure is within 0.1 Å of space group P4_122.", "The crystal's relaxation began in space group P4_122 with 28 atoms in the primitive cell, and didn't keep that symmetry."]}, "run_times": {"this_property": ["Drawing of randomly displaced supercells: 5 s on 4 vCPUs (AMD EPYC).", "r²SCAN+U single point (280 atoms, 2 k-points, spin-polarised): 69 min on 16 vCPUs (AMD EPYC).", "r²SCAN+U single point, 6 runs (spin-polarised): from 66 min (280 atoms, 4 k-points) to 4.1 h (224 atoms, 4 k-points) on 32 vCPUs, summing to 15 h.", "r²SCAN+U single point, with its SCF unconverged, 7 runs (spin-polarised): from 26 min (168 atoms, 4 k-points) to 3.4 h (224 atoms, 4 k-points) on 16 vCPUs (AMD EPYC), summing to 13 h.", "r²SCAN+U single point, 31 runs (spin-polarised): from 2.1 min (168 atoms, 4 k-points) to 25 min (224 atoms, 4 k-points) on 16 vCPUs (AMD EPYC), summing to 4.5 h.", "r²SCAN+U single point (280 atoms, 4 k-points, spin-polarised): 17 min on 32 vCPUs (AMD EPYC).", "r²SCAN+U single point, out of memory (224 atoms, 4 k-points, spin-polarised): 13 s on 32 vCPUs (AMD EPYC).", "PBEsol+U single point, 2 runs (56 atoms, 3×3×3 k-mesh, spin-polarised): 17 s each on 16 vCPUs (AMD EPYC).", "PBEsol+U search for the lowest filling of the orbitals (56 atoms, 4 k-points, spin-polarised, light settings): 75 s on 16 vCPUs (AMD EPYC).", "PBEsol+U relaxation, 2 runs (56 atoms, spin-polarised): 33 s (3×3×3 k-mesh, 6 steps) and 49 s (96 k-points, 2 steps) on 16 vCPUs (AMD EPYC).", "PBEsol+U single point with band energies, 2 runs (56 atoms, 96 k-points, spin-polarised): 47 s (bands at 9 k-points) and 83 s (bands at 33 k-points) on 16 vCPUs (AMD EPYC).", "PBEsol+U DFPT permittivity and Born charges with their ground state (56 atoms, 36 k-points, 4×4×4 k-mesh for the field's response in a reduced basis, spin-polarised): 12 min on 32 vCPUs (AMD EPYC).", "phono3py and FourPhonon, phonon Boltzmann transport with three-phonon scattering and randomly sampled four-phonon processes, after a fit of force constants to given forces (28 atoms, 245 three-phonon q-points): 8.8 min on 16 vCPUs (AMD EPYC).", "Together these used 807 vCPU-hours."]}}